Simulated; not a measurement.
{"formula": "Ba3AlAs3", "space_group": "Cmce", "property": "spin–orbit splittings at the band edges", "method": {"name": "r²SCAN with spin–orbit coupling", "program": "dft", "known_error": "In our tests on 11 semiconductors with no atom heavier than tellurium, r²SCAN's split-off energies were typically 5% under the measured ones (in Carrier and Wei, arXiv:cond-mat/0403409), while its gaps are usually too narrow, and its spin splittings have had only one test against measurement (Sakano et al., arXiv:1205.3005)."}, "notes": ["The bands, and so the gap, were made self-consistent with spin–orbit coupling, with no atom moved.", "The crystal has an inversion, which with time reversal keeps every level twofold, so no band's spins are split.", "Coordinates of k are in the reciprocal axes of the conventional cell."], "caution": "The crystal's structure or ground state is in some doubt; see the notes after the results.", "values": {"r²SCAN_gap_without_the_coupling_eV": 0.94, "r²SCAN_gap_with_the_coupling_eV": 0.91, "valence_top_at": "zone-boundary point k = (1, 0, 0)", "conduction_bottom_at": "Γ", "valence_spin_splitting_meV": 0, "valence_spin_splitting_coefficient_α_eV_Å": 0, "conduction_spin_splitting_meV": 0, "conduction_spin_splitting_coefficient_α_eV_Å": 0}, "structure": {"cell": {"a": 19.843, "b": 6.876, "c": 13.301}, "sites": [["Ba", "8f", 0, 0.1682, 0.1538], ["Ba", "16g", 0.1756, 0.1862, 0.87], ["Al", "8d", 0.4173, 0, 0], ["As", "8f", 0, 0.2043, 0.4046], ["As", "16g", 0.1564, 0.19, 0.6181]], "relaxed_in": "r²SCAN+rVV10", "starting_structure": "a measured one from the Crystallography Open Database"}, "ground_state": {"method": "r²SCAN+rVV10", "program": "dft", "energy_above_hull_meV_per_atom": 0, "magnetic_order": "none"}, "notes_on_the_results": {"notes": ["Without the coupling, the valence edge at the zone-boundary point k = (1, 0, 0) has three levels within 105 meV. With it, the second pair of levels there lies 21 meV lower than the first, and the third 129 meV lower. The closest fit to one threefold level has a split-off energy of 53 meV. That doesn't count as a value, since without the coupling another level lies only 54 meV beyond them, and may be among those pairs.", "Without the coupling, the conduction edge isn't a threefold level that lies clear of the other bands, so it gets no split-off energy.", "The remaining notes are on the crystal's structure and ground state.", "Learned potentials relaxed some other structures of this formula and put them higher, and DFT didn't calculate them, so one may still be lower.", "At its size, the gap in r²SCAN+rVV10 is typically 20 to 40% too narrow, by our tests, and can be under half the real one."]}, "run_times": {"this_property": ["r²SCAN single point (28 atoms, 12 k-points): 23 s on 4 vCPUs (AMD EPYC).", "r²SCAN single point (28 atoms, 48 k-points): 19 s on 16 vCPUs (AMD EPYC).", "r²SCAN single point with band energies, 2 runs (28 atoms, 45 k-points): 15 s (bands at 8 k-points) and 40 s (bands at 49 k-points) on 16 vCPUs (AMD EPYC).", "r²SCAN+SOC single point with band energies (28 atoms, 16 k-points, with a search for the band edges over many further k-points): 71 s on 16 vCPUs (AMD EPYC).", "Together these used 40 vCPU-minutes."]}}